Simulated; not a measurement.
{"formula": "Li4Pa3PuS8", "space_group": "R-3m", "property": "relaxed structure and formation energy", "method": {"name": "r²SCAN", "program": "dft", "known_error": "On compounds of Pa to Cm in our tests, with or without rVV10, it missed over 50 measured formation enthalpies by 0.07 to 0.08 eV per atom and 147 volumes by 2.2% on average."}, "notes": ["A learned potential took the relaxation's first steps, and DFT finished it. No distortion of lower symmetry was looked for, except any that an order of spins or orbitals brings, so the crystal may be unstable against one.", "The hull is built from a list of measured and predicted phases of these elements, in the same method. Most of those were relaxed by a learned potential and then loosely by DFT, which in a few left the potential's cell as it was.", "In our tests the cohesive energies of Th to Cm missed by up to 1 eV per atom.", "The density takes Pu's mass number as 244.", "A label such as Li1 counts that element's sites, in the structure's order.", "Our list of phases has no other structure of this formula, so none was compared.", "Few compounds of Pa have been made, so a missing competing phase is likelier than usual.", "A partly filled 5f shell has several states in r²SCAN, and a calculation can end in one that is up to 0.1 eV per atom above the lowest, with another gap and another ranking of the magnetic orders.", "The moments on protactinium and plutonium are the spins alone, without the orbital moment, which opposes the spin and is usually as large or larger. The real moments on protactinium and plutonium, and their order, may be quite different, or they may vanish. With five 5f electrons plutonium's real moment is about 1 μB at most, and with six it is zero, so a larger spin here doesn't mean a larger real moment.", "Protactinium and plutonium have no stable isotopes, so this crystal is radioactive.", "r²SCAN can choose the wrong magnetic order, or give one to a crystal that really has none."], "values": {"formation_energy_eV_per_atom": -1.751, "energy_above_hull_meV_per_atom": 52, "cohesive_energy_eV_per_atom": 5.02, "band_gap_eV": 0.06, "density_g_per_cm3": 6.11, "volume_Å3_per_atom": 20.75, "magnetic_order": "antiferromagnetic", "kind_of_order_is_decided_in_this_method": true, "net_moment_μB_per_formula_unit": 0.0, "dimensions_of_bonding": 3, "is_polar": false, "nearest_neighbours_Å": {"Li–S": 2.68, "Pa–S": 2.77, "Pu–S": 2.81}, "neighbours": {"Li1": "6 S at 2.68 Å [LiS₆ octahedron]", "Li2": "6 S (2 at 2.70 and 4 at 2.73 Å) [LiS₆ octahedron]", "Pa": "6 S (4 at 2.77 and 2 at 2.80 Å) [PaS₆ octahedron]", "Pu": "6 S at 2.81 Å [PuS₆ octahedron]", "S1": "3 Li at 2.70 Å and 3 Pa at 2.80 Å", "S2": "3 Li (1 at 2.68 and 2 at 2.73 Å), 2 Pa at 2.77 Å and 1 Pu at 2.81 Å"}, "shortest_distances_of_other_pairs_Å": {"Li–Li": 3.88, "Pa–Pa": 3.88, "Pa–Pu": 3.88, "Li–Pa": 3.9, "Li–Pu": 3.9}, "lowest_mixture_of_other_formulas": [{"formula": "Li2S", "space_group": "Fm-3m", "share_of_atoms": 0.375, "formation_energy_eV_per_atom": -1.511, "structure_is_from": "the Materials Project"}, {"formula": "Pa2S3", "space_group": "Pnma", "share_of_atoms": 0.347, "formation_energy_eV_per_atom": -1.901, "structure_is_by_analogy": true}, {"formula": "Pu3S4", "space_group": "I-43d", "share_of_atoms": 0.146, "formation_energy_eV_per_atom": -2.21, "structure_is_by_analogy": true}, {"formula": "Pa7S12", "space_group": "P-6", "share_of_atoms": 0.132, "formation_energy_eV_per_atom": -1.924, "structure_is_by_analogy": true}], "energy_above_that_mixture_meV_per_atom": 52}, "structure": {"cell": {"a": 7.753, "c": 19.128}, "sites": [["Li", "3a", 0, 0, 0], ["Li", "9e", 0.5, 0, 0], ["Pa", "9d", 0.5, 0, 0.5], ["Pu", "3b", 0, 0, 0.5], ["S", "6c", 0, 0, 0.2542], ["S", "18h", 0.164, 0.836, 0.0801]], "relaxed_in": "r²SCAN", "before_relaxation": {"source": "a calculated one from the Alexandria database", "space_group": "R-3m", "cell": {"a": 7.764, "c": 18.876}, "sites": [["Li", "3a", 0, 0, 0], ["Li", "9e", 0.5, 0, 0], ["Pa", "9d", 0.5, 0, 0.5], ["Pu", "3b", 0, 0, 0.5], ["S", "6c", 0, 0, 0.2543], ["S", "18h", 0.1641, 0.8359, 0.0806]]}}, "notes_on_the_results": {"notes": ["Through its 6 S, Li1 shares edges with 6 Li and 6 Pa, and corners with 6 Pu. Through its 6 S, Li2 shares edges with 6 Li, 4 Pa and 2 Pu, and corners with 6 Pa. Through its 6 S, Pa shares edges with 6 Li, 4 Pa and 2 Pu, and corners with 6 Li. Through its 6 S, Pu shares edges with 6 Li and 6 Pa, and corners with 6 Li.", "The formation energy is relative to bcc Li, tetragonal Pa, distorted δ-Pu (not its usual form, antiferromagnetic in r²SCAN, unlike the real metal) and orthorhombic S₈.", "Whether the band gap is direct is left open, since the calculated cell, of 32 atoms, is nearly 8 copies of a smaller one, whose bands it folds together. r²SCAN puts the filled 5f levels of protactinium and plutonium too high and the empty ones too low, so the real gap may be much wider than r²SCAN's.", "Its bands and formation energy have no values with spin–orbit coupling, since the further runs for that didn't find the crystal's gap again, even without the coupling. Those runs have no gap, with the coupling or without it."]}, "run_times": {"relaxation_and_ground_state": ["The learned potential PET-OMat, first guess at the structure, which DFT may not use (16 atoms): 13 s on 4 vCPUs (AMD EPYC).", "r²SCAN single point, 2 runs (16 atoms, spin-polarised): 48 s (4×4×4 k-mesh, light settings) and 66 s (3×3×3 k-mesh) on 4 vCPUs (Intel Xeon).", "r²SCAN single point, 16 runs (spin-polarised): from 23 s (16 atoms, 128 k-points, light settings) to 5.6 min (32 atoms, 64 k-points, light settings) on 16 vCPUs, summing to 30 min.", "r²SCAN relaxation, 3 runs (16 atoms, spin-polarised): from 2.0 min (5×5×5 k-mesh, 6 steps) to 18 min (700 k-points, 6 steps) on 16 vCPUs (Intel Xeon), summing to 27 min.", "r²SCAN single point with band energies, 3 runs (32 atoms, spin-polarised): from 87 s (49 k-points, bands at 9 k-points) to 7.4 min (392 k-points, bands at 49 k-points) on 16 vCPUs (Intel Xeon), summing to 13 min.", "r²SCAN+SOC single point with band energies (32 atoms, 49 k-points, bands at 9 k-points): 13 min on 16 vCPUs (Intel Xeon).", "Together these used 22 vCPU-hours."]}}